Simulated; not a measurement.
{"formula": "Hf2Au2Zn15", "space_group": "R-3m", "property": "Mössbauer parameters", "of": {"nucleus": "197Au"}, "method": {"name": "r²SCAN", "program": "dft", "known_error": "Those of linear gold(I) were 11 to 38% too small, and those of square-planar gold(III) up to 1.9 mm/s off, most of all where the measured one is near zero."}, "notes": ["Spin–orbit coupling is left out, which can move the gradients at and beside Hf and Au. In our tests it moved some heavy elements' by next to nothing, and Bi's in Bi₂Se₃ by over half."], "values": {"sites": {"Au": {"isomer_shift_mm_per_s": null, "quadrupole_splitting_mm_per_s": -0.41, "Vzz_1e21_V_per_m2": -3.82, "asymmetry": 0, "Vzz_axis": "along c (towards a neighbouring Au)"}}}, "structure": {"cell": {"a": 8.759, "c": 12.829}, "sites": [["Hf", "6c", 0, 0, 0.342], ["Au", "6c", 0, 0, 0.1126], ["Zn", "9d", 0.5, 0, 0.5], ["Zn", "18f", 0.3033, 0, 0], ["Zn", "18h", 0.1591, 0.8409, 0.485]], "relaxed_in": "r²SCAN", "starting_structure": "a calculated one from the Alexandria database"}, "ground_state": {"method": "r²SCAN", "program": "dft", "energy_above_hull_meV_per_atom": 22, "magnetic_order": "none"}, "notes_on_the_results": {"notes": ["The parameters are for atoms at rest. Velocities are for the γ ray of 77.3 keV. The splitting has the sign of eQVzz, for the ground level's tabulated quadrupole moment Q of +547 mb (Stone, IAEA, INDC(NDS)-0833, 2021).", "At Au the isomer shift comes out as +2.16 mm/s.", "By Löwdin's projections in the DFT code, Au's d orbitals hold 9.74 electrons, and dxy + dx²−y² − (dxz + dyz)/2 − dz² is +0.01, with z along the axis of Vzz. These counts move charge from anions to cations, so they compare only between sites with like neighbours, and to about 0.03 electron. A positive imbalance makes Vzz more positive, but uneven p orbitals, which aren't counted, often outweigh it.", "The isomer shift is against a source in Pt, from the density at the nucleus by a straight line that is fitted to the measured shifts of 12 sites. It misses those by nearly a fifth of their range, so the shift isn't given as a value."]}, "run_times": {"this_property": ["r²SCAN single point with electric field gradients (19 atoms, 704 k-points): 76 s on 4 vCPUs (Intel Xeon).", "r²SCAN single point with electric field gradients on a coarser k-mesh as a check (19 atoms, 400 k-points): 50 s on 4 vCPUs (Intel Xeon).", "r²SCAN single point (19 atoms, 400 k-points): 26 s on 16 vCPUs (Intel Xeon).", "Together these used 15 vCPU-minutes."]}}